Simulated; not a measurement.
{"formula": "Ti6MnCu", "space_group": "I4/mmm", "property": "electric field gradients and quadrupole couplings", "method": {"name": "r²SCAN", "program": "dft", "known_error": "In our tests on 74 crystals, none a known magnet or with a U, 83 quadrupole couplings lay typically 10% from the measured ones, but small ones can be far off, and in four salts with nearly degenerate d orbitals Fe's Mössbauer splittings were mostly 1.6 to 3 times too large."}, "notes": ["The gradients are for atoms at rest. Vzz is the tensor's principal value of largest size. A coupling is the size of eQVzz/h, for the isotope's tabulated quadrupole moment Q (Stone, IAEA, INDC(NDS)-0833, 2021). A site's number counts its element's sites in the structure's order.", "The gradients are those of the magnetic state, whose order, uneven filling of the orbitals or slight distortion can give a site a gradient or an asymmetry that the structure's symmetry forbids. Where it makes a site's atoms differ, the largest is given. An NQR line leaves out the hyperfine field of that order, which would split it."], "caution": "Some of these results are doubtful; see the notes after them.", "values": {"sites": {"Ti1": {"Vzz_1e21_V_per_m2": -0.02}, "Ti2": {"Vzz_1e21_V_per_m2": 0.25, "asymmetry": 0.95, "isotope": "49Ti", "quadrupole_coupling_size_MHz": 1.51, "highest_NQR_line_MHz": 0.292}, "Mn": {"Vzz_1e21_V_per_m2": -3.58, "asymmetry": 0.0, "isotope": "55Mn", "quadrupole_coupling_size_MHz": 28.5, "highest_NQR_line_MHz": 8.56}, "Cu": {"Vzz_1e21_V_per_m2": -0.61, "asymmetry": 0.0, "Vzz_axis": "along c", "isotope": "63Cu", "quadrupole_coupling_size_MHz": 3.25, "highest_NQR_line_MHz": 1.62}}}, "structure": {"cell": {"a": 4.223, "c": 13.848}, "sites": [["Ti", "4e", 0, 0, 0.2463], ["Ti", "8g", 0, 0.5, 0.1098], ["Mn", "2a", 0, 0, 0], ["Cu", "2b", 0, 0, 0.5]], "relaxed_in": "r²SCAN", "starting_structure": "a calculated one from the Alexandria database"}, "ground_state": {"method": "r²SCAN", "program": "dft", "energy_above_hull_meV_per_atom": 62, "magnetic_order": "antiferromagnetic"}, "notes_on_the_results": {"notes": ["By Löwdin's projections, Cu's d orbitals hold 9.63 electrons, and dxy + dx²−y² − (dxz + dyz)/2 − dz² is −0.03, with z along the axis of Vzz. These counts move charge from anions to cations, so they compare only between sites with like neighbours, and to about 0.03 electron. A positive imbalance makes Vzz more positive, but uneven p orbitals, which aren't counted, often outweigh it.", "At Ti1, Ti2 and Mn, a coarser mesh of k-points may change the gradient by up to a quarter, or by 0.04 × 10²¹ V/m² where it is small.", "At Ti1 the asymmetry comes out as 0.00, and 49Ti's coupling and highest NQR line as 0.123 and 0.026 MHz. Only Vzz is given as a value, and it shows only that the gradient is near zero, since in a metal so small a one may be mostly the k-mesh's noise.", "Where the asymmetry is near 1, Vzz's sign and axis say little.", "The remaining notes are on the crystal's structure and ground state.", "DFT often gives a metal weak moments that the real one lacks, so this one's may not be real."]}, "run_times": {"this_property": ["r²SCAN single point with electric field gradients, 2 runs (16 atoms, spin-polarised): 38 s (392 k-points) and 50 s (726 k-points) on 16 vCPUs (AMD EPYC).", "r²SCAN single point (16 atoms, 392 k-points, spin-polarised): 42 s on 16 vCPUs (AMD EPYC).", "Together these used 35 vCPU-minutes."]}}